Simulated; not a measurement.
{"formula": "Sm2Ti2O5S2", "space_group": "I4/mmm", "property": "point defect", "of": {"defect": "N on S's site"}, "method": {"name": "r²SCAN supercell at one k-point, searched from several starting structures in PBEsol, relaxed in VASP, given its energies by single points in our DFT code, corrected for its size, and set against HSE06's band edges", "program": "VASP 6.6.1 for the supercells' structures, with our DFT code for their energies, our DFT code for the band edges and the permittivity, and pydefect 0.10.1 for the correction", "known_error": "Twenty-four acceptors' levels were 0.26 eV from measured ones on average, and mostly too deep, and localised holes were up to 0.8 eV too deep; formation energies were 0.5 eV off for Schottky and Frenkel pairs, nearly all in halides, and a like calculation of neutral oxygen vacancies was 0.8 eV off. All those tests but the oxygen vacancies' had VASP's energies for the supercells, and not our DFT code's. The cells weren't relaxed again in our DFT code, which would usually change the energies only slightly. A capture's relaxation and emission peak are more sensitive to that."}, "notes": ["Charges from +1 to −1 were calculated, in a supercell of 99 atoms whose images lie 11.4 Å apart. There, at one mean-value k-point, away from Γ, VASP relaxed nine defect structures with PBEsol, and then, with r²SCAN, the best at each charge that the defect held. A relaxation stops, often at its first step in the second functional, once it is predicted to gain under 4 meV more in the first or 8 meV in the second, and that gain is counted. One that runs out of steps may have up to 50 meV left. The size correction (after Kumagai and Oba) uses a static permittivity of 24 to 59 by axis.", "Aligned by the mean electrostatic potential, HSE06's valence-band top lies 0.36 eV below r²SCAN's, and its conduction-band bottom 0.46 eV above r²SCAN's, whose gap is 1.15 eV with the supercell's settings. The 4f electrons of Sm are held in the core, so any band edge, level or trapping that they would bring is left out. Unless it is said below, a deep level stays put while those edges move, so its depth changes by that edge's shift.", "The competing phases have Sm only as trivalent, so a real phase with another valence could raise the defect's least cost.", "N₂ and O₂ are taken as no richer than at 1000 K and 1 bar, and all else is at 0 K.", "Only the nearest neighbours are listed, so longer bonds may be left out.", "The remaining notes are on the crystal's structure and ground state.", "Sm is calculated as trivalent, with its 4f electrons held in the core, so their moment and levels are left out. Its PAW file is pslibrary's, regenerated with an added f projector that was set by agreement with VASP.", "Sm's empty 4f level may really lie below the conduction band, and narrow the gap.", "The gap in r²SCAN is typically 20 to 30% too narrow, by our tests."], "caution": "Some of these results are doubtful; see the notes after them.", "structure": {"cell": {"a": 3.816, "c": 23.136}, "sites": [["Sm", "4e", 0, 0, 0.3344], ["Ti", "4e", 0, 0, 0.0776], ["O", "2a", 0, 0, 0], ["O", "8g", 0, 0.5, 0.0972], ["S", "4e", 0, 0, 0.2038]], "relaxed_in": "r²SCAN", "starting_structure": "a measured one from the Crystallography Open Database"}, "values": {"host_band_gap_eV": 1.98, "stable_charges": [0, -1], "further_charges_may_be_stable": true, "transition_levels": [{"charges": "0/-1", "above_valence_band_eV": 0.2, "below_conduction_band_eV": 1.77, "kind": "hole localised at the defect"}], "formation_energy_with_fermi_level_at_valence_band_top_eV": {"0": 3.53, "-1": 3.74}, "formation_energy_with_fermi_level_in_mid_gap_eV": 2.75, "growth_for_these_energies": {"favours_the_defect": "most", "chemical_potentials_from_elements_at_0_K_eV": {"N": -1.03, "S": -1.23}, "in_equilibrium_with": ["N₂ gas at 1000 K and 1 bar", "solid TiN from the Materials Project", "solid Sm₂O₂S from the Materials Project", "solid Sm₂Ti₂O₇ (structure by analogy)"]}, "unpaired_electrons": {"0": 1, "-1": 0}, "capture_of_a_carrier": {"charge_before": 0, "captures": "electron", "zero_phonon_line_eV": 1.77, "relaxation_energy_eV": 0.84, "mean_phonon_energy_meV": 54, "huang_rhys_factor": 15.6, "classical_barrier_to_nonradiative_capture_eV": 0.26, "emission_peak_if_radiative_eV": 0.93, "emission_width_at_300_K_eV": 0.57}}, "ground_state": {"method": "r²SCAN", "program": "our DFT code", "energy_above_hull_meV_per_atom": 0, "magnetic_order_without_4f_moments": "none"}, "notes_on_the_results": {"notes": ["The formation energies and levels are from single points in our DFT code with r²SCAN, at the same k-point, on the structures that VASP relaxed: the perfect cell's and the defect's at charges of +1 and −1, and also as the trapped hole distorts it. The elements' energies are our DFT code's too, as the chemical potentials are. The structures, the spins, the orbitals that decide which states count and the relaxation that follows a capture are VASP's. So are r²SCAN's own gap and band edges above. Our DFT code holds the 4f electrons of Sm in the core too, with an f projector that was set by agreement with VASP.", "At the level (0/−1) the hole is localised on a single N (one with 4 Sm and 1 Ti neighbours). Its energy is taken from the orbital that it empties, in the distorted cell with that orbital filled, since r²SCAN would spread it out, and moves with the valence-band top from r²SCAN to HSE06. It isn't known whether the defect can turn positive, since no starting structure put a second hole into the first one's distortion.", "At a charge of −1, it has 1 Ti at 1.88 Å, 4 Sm at 2.63 Å and 4 O at 2.68 Å, where S had 5 Sm at 2.84 to 3.02 Å, 1 Ti at 2.92 Å, 4 O at 3.12 Å and 4 S at 3.44 Å (of which 1 Sm is now 3.81 Å away and 4 S are now 3.84 Å away), and lies 0.7 Å off the site. At a charge of 0 the defect has the localised hole. 53% of its orbital is on one N, with 10% on one O and 7% on one Ti nearby. The N's bond to Ti, of 1.88 Å, lengthens by 0.23 Å, and its 4 bonds to Sm, of 2.63 Å, change by between −0.07 and +0.11 Å.", "At a charge of 0 the defect can capture an electron from the conduction-band bottom, which frees 1.77 eV. The atoms then move, by 1.9 amu^½ Å in mass-weighted distance, and give 0.84 eV to phonons, so the emission peaks at 0.93 eV. Of that relaxation, 0.24 eV is the correction for the cell's size, mostly for the ions' polarisation beyond it. The motion and its forces are only those within the cell. By the forces that set off that motion, the phonons' mean energy is 54 meV, and so the Huang–Rhys factor is 16. That makes the band 0.50 eV wide at half its height in the cold, and 0.57 eV at 300 K. The two states' parabolas cross 0.26 eV up, which is the classical barrier to capture without light. Any error in HSE06's gap passes into these energies. Stiff modes rule the phonons' mean energy, so the Huang–Rhys factor is a lower bound. In our tests in GaN, this method's emission peaks were 0.15 to 0.9 eV too low.", "With the Fermi level at the valence-band top, the formation energy is 6.64 eV at a charge of +1. By these runs that charge is never stable, and in a larger cell the defect may not keep it."]}, "run_times": {"this_property": ["Our DFT code, r²SCAN single point (11 atoms, 49 k-points): 6 s on 4 vCPUs (AMD EPYC).", "Our DFT code, HSE06 single point with band energies (11 atoms, 147 k-points, bands at 1 k-point): 1.9 min on 16 vCPUs (AMD EPYC).", "Our DFT code, r²SCAN single point with band energies (11 atoms, 144 k-points, bands at 4 k-points): 11 s on 4 vCPUs (AMD EPYC).", "Our DFT code, r²SCAN DFPT Γ-point phonons, permittivity and Born charges with their ground state (11 atoms, 128 k-points, 512-point k-mesh for the field's response in a reduced basis, 1,536-point k-mesh for the sum of the electric susceptibility): 7.8 min on 16 vCPUs (AMD EPYC).", "pydefect, finite-size charge corrections, 20 runs: 2 to 4 s each on 4 vCPUs, summing to 54 s.", "Our DFT code, r²SCAN single point, 4 runs (99 atoms, 1 k-point): from 16 s to 17 s (both of those: charged cell) on 16 vCPUs (Intel Xeon), summing to 67 s.", "Our DFT code, r²SCAN single point with band energies (11 atoms, 144 k-points, bands at 19 k-points): 5 s on 16 vCPUs (Intel Xeon).", "Its runs, timed or not, include those on the perfect crystal, and any on an element, but not those behind its hull of competing phases."]}}